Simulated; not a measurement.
{"formula": "Sc6RuZn3", "space_group": "P2_1/m", "property": "plasma frequency and Fermi velocity", "method": {"name": "r²SCAN", "program": "The DFT code and BoltzTraP2 26.3.1", "known_error": "In our tests on 28 metals, its plasma frequencies missed the measured ones by 13% in the median and were mostly too high, most of all in the magnets Fe and FeSn, at 1.7 and 2.6 times the measured."}, "notes": ["BoltzTraP2 interpolated the bands from 1100 irreducible k-points. The sums over the Fermi surface are at 300 K, without spin–orbit coupling. The plasma frequency is Drude's, unscreened. All electrons are taken to have one mean free path λ, which isn't calculated. Correlations that make electrons heavier are left out."], "structure": {"cell": {"a": 8.228, "b": 4.738, "c": 10.433, "beta": 109.11}, "sites": [["Sc", "2e", 0.0252, 0.25, 0.4099], ["Sc", "2e", 0.2662, 0.25, 0.0031], ["Sc", "2e", 0.3751, 0.25, 0.3404], ["Sc", "2e", 0.3842, 0.25, 0.6374], ["Sc", "2e", 0.6523, 0.25, 0.1728], ["Sc", "2e", 0.8302, 0.25, 0.834], ["Ru", "2e", 0.5409, 0.25, 0.9015], ["Zn", "2e", 0.093, 0.25, 0.7201], ["Zn", "2e", 0.7314, 0.25, 0.5299], ["Zn", "2e", 0.9809, 0.25, 0.1322]], "relaxed_in": "r²SCAN", "starting_structure": "a calculated one from the Alexandria database"}, "values": {"plasma_frequency_eV": 1.31, "rms_fermi_velocity_1e5_m_per_s": 1.88, "resistivity_times_mean_free_path_1e-16_ohm_m2": 58.0, "lowest_plasma_frequency_eV": 1.01, "highest_plasma_frequency_eV": 1.49, "resistivity_times_mean_free_path_along_best_axis_1e-16_ohm_m2": 46.5, "resistivity_times_mean_free_path_along_worst_axis_1e-16_ohm_m2": 89.9}, "ground_state": {"method": "r²SCAN", "program": "dft", "energy_above_hull_meV_per_atom": 32, "magnetic_order": "none"}, "notes_on_the_results": {"notes": ["The plasma frequency is 1.49 eV along b, 1.39 at 5° from a and 1.01 at 5° from the normal to the ab plane, with a root mean square of 1.31. On their own k-mesh, these sums have 0.36 states per eV and atom at the Fermi level.", "The resistivity times λ is 46.5 × 10⁻¹⁶ Ω m² along b, 52.3 at 3° from a and 89.9 at 3° from the normal to the ab plane, with a harmonic mean of 58.0."]}, "run_times": {"this_property": ["r²SCAN single point with band energies, 7 runs (20 atoms, 120 k-points): from 20 s (bands at 162 k-points) to 2.9 min (bands at 1,100 k-points) on 16 vCPUs, summing to 12 min.", "BoltzTraP2, band interpolation and Boltzmann transport, 4 runs (20 atoms): from 3 s (12 bands, 63 irreducible k-points) to 9 s (13 bands, 1,100 irreducible k-points) on 4 vCPUs (AMD EPYC), summing to 18 s.", "Together these used 3.1 vCPU-hours."]}}